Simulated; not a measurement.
{"series": "Responses to fields and strains: ZnO with 12 Na on cation sites and 12 X on cation sites, in a cell of 48 formula units, stress-free", "what_changes": "the element X", "about": "These values are gathered from the members' own records, and the series may have further members that aren't given here. A pair of members is compared in the methods that have both. The methods disagree on it if two put it in opposite orders, each by more than any stated margin, and it's otherwise too close to tell if one is within that margin. Signs are counted likewise. A percentage is null where the mean size is within the margin. Agreement between methods doesn't show that they're right.", "quantities": [{"quantity": "the wurtzite phase's static permittivity along c", "methods_and_checks": ["DFT, for one domain at 0 K, from structures that the learned potential PET-MAD proposed. Each functional has its own relaxations. Against measurements, the static permittivity of stress-free cells in r²SCAN+rVV10 had errors of +12 to +18% (2 values) in ZnO and its alloys."], "members": [{"member": "B", "r²SCAN+rVV10": 8.28, "LDA": 8.25}, {"member": "Al", "r²SCAN+rVV10": 8.62, "r²SCAN": 8.72, "PBEsol": 9.49, "LDA": 8.97, "HSE06": 8.67}, {"member": "Ga", "note": "Its own record lists a doubt. In r²SCAN+rVV10 and r²SCAN the wurtzite phase's gap is under 0.6 eV, where a functional's error in the gap can weigh heavily on the responses.", "r²SCAN+rVV10": 9.18, "r²SCAN": 9.29, "HSE06": 8.85}, {"member": "In", "r²SCAN+rVV10": 14.47, "r²SCAN": 12.84, "HSE06": 11.11}, {"member": "Sc", "note": "No value in r²SCAN+rVV10. It had 9 of its 24 columns turn over."}, {"member": "Y", "note": "No value in r²SCAN+rVV10. It stayed polar, but distorted past our own limit of 0.40 Å rms."}], "agreement": {"margin": 0.05, "all methods": {"on_each_member's_sign": {"agree": 4, "disagree": 0}, "on_each_pair's_order": {"agree": 4, "disagree": 0}}, "r²SCAN against r²SCAN+rVV10": {"on_each_member's_sign": {"agree": 3, "disagree": 0}, "on_each_pair's_order": {"agree": 3, "disagree": 0}, "mean_difference": -0.473, "mean_absolute_difference_as_percent_of_the_mean_size": 5.7, "mean_absolute_difference_in_changes_between_members_as_percent_of_their_mean_size": 29.7}, "HSE06 against r²SCAN+rVV10": {"on_each_member's_sign": {"agree": 3, "disagree": 0}, "on_each_pair's_order": {"agree": 3, "disagree": 0}, "mean_difference": -1.21, "mean_absolute_difference_as_percent_of_the_mean_size": 11.6, "mean_absolute_difference_in_changes_between_members_as_percent_of_their_mean_size": 58.3}, "LDA against r²SCAN+rVV10": {"on_each_member's_sign": {"agree": 2, "disagree": 0}, "on_each_pair's_order": {"agree": 1, "disagree": 0}, "mean_difference": 0.16, "mean_absolute_difference_as_percent_of_the_mean_size": 2.2, "mean_absolute_difference_in_changes_between_members_as_percent_of_their_mean_size": 111.8}}}, {"quantity": "the wurtzite phase's e33, in C/m²", "methods_and_checks": ["DFT, for one domain at 0 K, from structures that the learned potential PET-MAD proposed. Each functional has its own relaxations. Against measurements, the constants e of stress-free cells in r²SCAN+rVV10 had errors of +9 to +43% (3 values) in ZnO and its alloys."], "members": [{"member": "B", "r²SCAN+rVV10": 1.05, "LDA": 0.96}, {"member": "Al", "r²SCAN+rVV10": 1.33, "r²SCAN": 1.26, "PBEsol": 1.25, "LDA": 1.36, "HSE06": 1.37}, {"member": "Ga", "note": "Its own record lists a doubt. In r²SCAN+rVV10 and r²SCAN the wurtzite phase's gap is under 0.6 eV, where a functional's error in the gap can weigh heavily on the responses.", "r²SCAN+rVV10": 1.24, "r²SCAN": 1.19, "HSE06": 1.13}, {"member": "In", "r²SCAN+rVV10": 2.47, "r²SCAN": 2.48, "HSE06": 1.77}, {"member": "Sc", "note": "No value in r²SCAN+rVV10. It had 9 of its 24 columns turn over."}, {"member": "Y", "note": "No value in r²SCAN+rVV10. It stayed polar, but distorted past our own limit of 0.40 Å rms."}], "agreement": {"margin": 0.015, "all methods": {"on_each_member's_sign": {"agree": 4, "disagree": 0}, "on_each_pair's_order": {"agree": 4, "disagree": 0}}, "r²SCAN against r²SCAN+rVV10": {"on_each_member's_sign": {"agree": 3, "disagree": 0}, "on_each_pair's_order": {"agree": 3, "disagree": 0}, "mean_difference": -0.0367, "mean_absolute_difference_as_percent_of_the_mean_size": 2.6, "mean_absolute_difference_in_changes_between_members_as_percent_of_their_mean_size": 6.5}, "HSE06 against r²SCAN+rVV10": {"on_each_member's_sign": {"agree": 3, "disagree": 0}, "on_each_pair's_order": {"agree": 3, "disagree": 0}, "mean_difference": -0.257, "mean_absolute_difference_as_percent_of_the_mean_size": 16.9, "mean_absolute_difference_in_changes_between_members_as_percent_of_their_mean_size": 60.2}, "LDA against r²SCAN+rVV10": {"on_each_member's_sign": {"agree": 2, "disagree": 0}, "on_each_pair's_order": {"agree": 1, "disagree": 0}, "mean_difference": -0.03, "mean_absolute_difference_as_percent_of_the_mean_size": 5.0, "mean_absolute_difference_in_changes_between_members_as_percent_of_their_mean_size": 42.9}}}, {"quantity": "the wurtzite phase's d33 with its plane clamped, in pm/V", "methods_and_checks": ["DFT, for one domain at 0 K, from structures that the learned potential PET-MAD proposed. Each functional has its own relaxations. Against measurements, the constants d of stress-free cells in r²SCAN+rVV10 had errors of +71 to +122% (2 values) in ZnO and its alloys."], "members": [{"member": "B", "note": "Its own record lists a doubt. The wurtzite phase's softest strain has a modulus of 18 GPa in r²SCAN+rVV10 and 19 GPa in LDA, so the constants d that involve it are uncertain.", "r²SCAN+rVV10": 9.88, "LDA": 8.21}, {"member": "Al", "r²SCAN+rVV10": 8.58, "r²SCAN": 8.16, "PBEsol": 8.42, "LDA": 8.47, "HSE06": 9.51}, {"member": "Ga", "note": "Its own record lists a doubt. In r²SCAN+rVV10 and r²SCAN the wurtzite phase's gap is under 0.6 eV, where a functional's error in the gap can weigh heavily on the responses.", "r²SCAN+rVV10": 8.14, "r²SCAN": 7.82, "HSE06": 7.44}, {"member": "In", "note": "Its own record lists a doubt. The wurtzite phase's softest strain has a modulus of 14 GPa in r²SCAN+rVV10, 3 GPa in r²SCAN and 25 GPa in HSE06, so the constants d that involve it are uncertain.", "r²SCAN+rVV10": 28.22, "r²SCAN": 40.49, "HSE06": 18.31}, {"member": "Sc", "note": "No value in r²SCAN+rVV10. It had 9 of its 24 columns turn over."}, {"member": "Y", "note": "No value in r²SCAN+rVV10. It stayed polar, but distorted past our own limit of 0.40 Å rms."}], "agreement": {"margin": 0.05, "all methods": {"on_each_member's_sign": {"agree": 4, "disagree": 0}, "on_each_pair's_order": {"agree": 3, "disagree": 1}}, "r²SCAN against r²SCAN+rVV10": {"on_each_member's_sign": {"agree": 3, "disagree": 0}, "on_each_pair's_order": {"agree": 3, "disagree": 0}, "mean_difference": 3.84, "mean_absolute_difference_as_percent_of_the_mean_size": 28.9, "mean_absolute_difference_in_changes_between_members_as_percent_of_their_mean_size": 63.2}, "HSE06 against r²SCAN+rVV10": {"on_each_member's_sign": {"agree": 3, "disagree": 0}, "on_each_pair's_order": {"agree": 3, "disagree": 0}, "mean_difference": -3.23, "mean_absolute_difference_as_percent_of_the_mean_size": 25.7, "mean_absolute_difference_in_changes_between_members_as_percent_of_their_mean_size": 54.0}, "LDA against r²SCAN+rVV10": {"on_each_member's_sign": {"agree": 2, "disagree": 0}, "on_each_pair's_order": {"agree": 0, "disagree": 1}, "mean_difference": -0.89, "mean_absolute_difference_as_percent_of_the_mean_size": 9.6, "mean_absolute_difference_in_changes_between_members_as_percent_of_their_mean_size": 120.0}}}, {"quantity": "the wurtzite phase's thickness coupling kt², in %", "methods_and_checks": ["DFT, for one domain at 0 K, from structures that the learned potential PET-MAD proposed. Each functional has its own relaxations. This quantity wasn't checked against measurements in ZnO."], "members": [{"member": "B", "r²SCAN+rVV10": 12.4, "LDA": 9.7}, {"member": "Al", "r²SCAN+rVV10": 13.0, "r²SCAN": 11.7, "PBEsol": 11.1, "LDA": 12.7, "HSE06": 14.5}, {"member": "Ga", "note": "Its own record lists a doubt. In r²SCAN+rVV10 and r²SCAN the wurtzite phase's gap is under 0.6 eV, where a functional's error in the gap can weigh heavily on the responses.", "r²SCAN+rVV10": 11.1, "r²SCAN": 10.2, "HSE06": 9.7}, {"member": "In", "r²SCAN+rVV10": 35.3, "r²SCAN": 46.9, "HSE06": 24.8}, {"member": "Sc", "note": "No value in r²SCAN+rVV10. It had 9 of its 24 columns turn over."}, {"member": "Y", "note": "No value in r²SCAN+rVV10. It stayed polar, but distorted past our own limit of 0.40 Å rms."}], "agreement": {"margin": 0.15, "all methods": {"on_each_member's_sign": {"agree": 4, "disagree": 0}, "on_each_pair's_order": {"agree": 4, "disagree": 0}}, "r²SCAN against r²SCAN+rVV10": {"on_each_member's_sign": {"agree": 3, "disagree": 0}, "on_each_pair's_order": {"agree": 3, "disagree": 0}, "mean_difference": 3.13, "mean_absolute_difference_as_percent_of_the_mean_size": 23.2, "mean_absolute_difference_in_changes_between_members_as_percent_of_their_mean_size": 53.3}, "HSE06 against r²SCAN+rVV10": {"on_each_member's_sign": {"agree": 3, "disagree": 0}, "on_each_pair's_order": {"agree": 3, "disagree": 0}, "mean_difference": -3.47, "mean_absolute_difference_as_percent_of_the_mean_size": 22.6, "mean_absolute_difference_in_changes_between_members_as_percent_of_their_mean_size": 49.6}, "LDA against r²SCAN+rVV10": {"on_each_member's_sign": {"agree": 2, "disagree": 0}, "on_each_pair's_order": {"agree": 1, "disagree": 0}, "mean_difference": -1.5, "mean_absolute_difference_as_percent_of_the_mean_size": 11.8, "mean_absolute_difference_in_changes_between_members_as_percent_of_their_mean_size": 400.0}}}, {"quantity": "the wurtzite phase's C33, in GPa", "methods_and_checks": ["DFT, for one domain at 0 K, from structures that the learned potential PET-MAD proposed. Each functional has its own relaxations. Against measurements, the stiffness of stress-free cells in r²SCAN+rVV10 had errors of −19 to +14% (5 values) in ZnO and its alloys."], "members": [{"member": "B", "r²SCAN+rVV10": 106.0, "LDA": 117.0}, {"member": "Al", "r²SCAN+rVV10": 154.0, "r²SCAN": 154.0, "PBEsol": 148.0, "LDA": 161.0, "HSE06": 144.0}, {"member": "Ga", "note": "Its own record lists a doubt. In r²SCAN+rVV10 and r²SCAN the wurtzite phase's gap is under 0.6 eV, where a functional's error in the gap can weigh heavily on the responses.", "r²SCAN+rVV10": 153.0, "r²SCAN": 152.0, "HSE06": 151.0}, {"member": "In", "r²SCAN+rVV10": 88.0, "r²SCAN": 61.0, "HSE06": 97.0}, {"member": "Sc", "note": "No value in r²SCAN+rVV10. It had 9 of its 24 columns turn over."}, {"member": "Y", "note": "No value in r²SCAN+rVV10. It stayed polar, but distorted past our own limit of 0.40 Å rms."}], "agreement": {"margin": 1.5, "all methods": {"on_each_member's_sign": {"agree": 4, "disagree": 0}, "on_each_pair's_order": {"agree": 3, "disagree": 1}}, "r²SCAN against r²SCAN+rVV10": {"on_each_member's_sign": {"agree": 3, "disagree": 0}, "on_each_pair's_order": {"agree": 2, "disagree": 0, "too_close_to_tell": 1}, "mean_difference": -9.33, "mean_absolute_difference_as_percent_of_the_mean_size": 7.1, "mean_absolute_difference_in_changes_between_members_as_percent_of_their_mean_size": 40.9}, "HSE06 against r²SCAN+rVV10": {"on_each_member's_sign": {"agree": 3, "disagree": 0}, "on_each_pair's_order": {"agree": 2, "disagree": 0, "too_close_to_tell": 1}, "mean_difference": -1.0, "mean_absolute_difference_as_percent_of_the_mean_size": 5.3, "mean_absolute_difference_in_changes_between_members_as_percent_of_their_mean_size": 28.8}, "LDA against r²SCAN+rVV10": {"on_each_member's_sign": {"agree": 2, "disagree": 0}, "on_each_pair's_order": {"agree": 1, "disagree": 0}, "mean_difference": 9.0, "mean_absolute_difference_as_percent_of_the_mean_size": 6.9, "mean_absolute_difference_in_changes_between_members_as_percent_of_their_mean_size": 8.3}}}]}